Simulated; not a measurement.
{"formula": "Zr3TiO8", "space_group": "I-42m", "property": "point defect", "of": {"defect": "interstitial H"}, "method": {"name": "HSE06 supercell at one k-point, with the atoms held where r²SCAN left them after a search in PBEsol, and corrected for its size", "program": "VASP 6.6.1, with our DFT code for the band gap and the permittivities, and pydefect 0.10.1 for the correction", "known_error": "Hydrogen's levels were 0.09 eV from measured ones on average in eight semiconductors, though in wide gaps it came out deep where a shallow state is also seen."}, "notes": ["Charges from +1 to −1 were calculated, in a supercell of 60 atoms whose images lie 9.5 Å apart. There, at one mean-value k-point, away from Γ, VASP relaxed twelve defect structures with PBEsol, and then, with r²SCAN, the best at each charge that the defect held. A relaxation stops, often at its first step in the second functional, once it is predicted to gain under 4 meV more in the first or 8 meV in the second, and that gain is counted. One that runs out of steps may have up to 50 meV left. The size correction (after Kumagai and Oba) uses a static permittivity of 18 to 49 by axis.", "Only its likeliest places were calculated, so a lower one may have been missed. Only the nearest neighbours are listed, so longer bonds may be left out.", "The remaining notes are on the crystal's structure and ground state.", "In a wide-gap oxide of Ti, V, Nb, Ta, Mo or W, the gap in r²SCAN is typically 0 to 15% below the measured edge of absorption, by our tests."], "caution": "Some of these results are doubtful; see the notes after them.", "values": {"host_band_gap_eV": 5.13, "stable_charges": [1, 0, -1], "transition_levels": [{"charges": "+1/0", "above_valence_band_eV": 4.11, "below_conduction_band_eV": 1.02}, {"charges": "0/-1", "above_valence_band_eV": 4.17, "below_conduction_band_eV": 0.96}]}, "structure": {"cell": {"a": 5.041, "c": 10.462}, "sites": [["Zr", "2a", 0, 0, 0], ["Zr", "4d", 0, 0.5, 0.25], ["Ti", "2b", 0, 0, 0.5], ["O", "8i", 0.2073, 0.2073, 0.1572], ["O", "8i", 0.2222, 0.2222, 0.4085]], "relaxed_in": "r²SCAN", "starting_structure": "a calculated one from the Materials Project"}, "ground_state": {"method": "r²SCAN", "program": "our DFT code", "energy_above_hull_meV_per_atom": 22, "magnetic_order": "none"}, "notes_on_the_results": {"notes": ["VASP then ran HSE06 on four of the defect's structures and on the perfect cell, with the atoms held. Those are the states that were stable in r²SCAN or might become so, and the hybrid hasn't tested any other charge. The valence-band top is the perfect cell's highest level, moved by r²SCAN's step from its k-point to the true top, and the gap of 5.1 eV is HSE06's by our DFT code.", "As the Fermi level rises through the gap, the defect's charge goes from +1 to 0, then −1. (+1/0) lies 4.11 eV above the valence-band top and 1.02 eV below the conduction-band bottom. (0/−1) lies 4.17 eV above the valence-band top and 0.96 eV below the conduction-band bottom.", "Counting from the valence-band top, the study from r²SCAN's energies, in the same gap, has (+1/−1) at 4.00 eV.", "At a charge of +1, it has 1 O at 0.99 Å. At a charge of 0, with one unpaired electron and 95% of the atoms' spin on one Ti, it has 1 O at 0.99 Å. At a charge of −1, it has 2 Zr at 1.97 Å and 6 O at 2.13 to 2.29 Å.", "The charge 0 is stable by only 0.03 eV, which is within this method's error, so it may not be stable at all. In such a compound of Ti, HSE06's gap may be too wide as well as too narrow, and the levels' depths err with it."]}, "run_times": {"this_property": ["Our DFT code, r²SCAN single point (12 atoms, 75 k-points): 4 s on 4 vCPUs (AMD EPYC 9R45).", "Our DFT code, HSE06 single point with band energies (12 atoms, 75 k-points, bands at 6 k-points): 58 s on 16 vCPUs (AMD EPYC).", "Our DFT code, r²SCAN single point with band energies (12 atoms, 147 k-points, bands at 4 k-points): 7 s on 4 vCPUs (AMD EPYC).", "Our DFT code, r²SCAN DFPT Γ-point phonons, permittivity and Born charges with their ground state (12 atoms, 75 k-points, further k-points of its own for the field's response): 16 s on 16 vCPUs (Intel Xeon).", "pydefect, finite-size charge corrections, 20 runs: 2 to 3 s each on 4 vCPUs (AMD EPYC), summing to 50 s.", "Its runs, timed or not, include those on the perfect crystal, and the semilocal search for the defect's structures."]}}